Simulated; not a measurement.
{"step": "Al(CH3)3Cl* → Al(CH3)2Cl* + CH3*", "face": "IrAl(110)", "about": "Part of a network of reactions for the thermal atomic layer deposition of IrAl on itself. The slab was cut from the crystal at rev-vdW-DF2's lattice (a = 3.006 Å), and is 6.5 Å thick, with its lowest 50% of atoms held and Al and Ir outermost. In rev-vdW-DF2 it had the lowest surface energy, by only 1 to 3%, of 8 endings of 5 low-index faces that aren't polar, each in its smallest cell, at chemical potentials midway between those of the film's equilibria with its two neighbouring solids. In rev-vdW-DF2's tests of this slab with Cl, CO and an adatom, a finer k-mesh than the energies' moved an energy of adsorption by up to 0.04 eV (2.2%), a wider cell (where the site was the same) by 0.02 eV (1.0%), and more held layers by 0.08 eV (4.1%), where the percentages are of those energies' mean size.", "method": "Plane-wave PAW DFT in our DFT code. rev-vdW-DF2 made the structures and vibrations, from starts that learned potentials proposed, and r²SCAN+rVV10, optB88-vdW and RPBE are single points on those structures. optB88-vdW is close kin to rev-vdW-DF2, so their agreement shows little, and RPBE has no dispersion, so it binds large fragments too weakly. A star marks what is adsorbed. Each fragment is alone in its cell on a clean face, where a film that grows is crowded and rough. Energies are electronic, with no zero-point energy unless they say so. The slab is Al32Ir32, with its lowest 32 atoms held, in a cell of 1.02 nm² by 25 Å, with a dipole correction. Its k-mesh is 2×2 shifted for structures and 3×3 for energies, which are extrapolated from a Gaussian smearing of 0.2 eV. Each energy had a search for lower electronic states. rev-vdW-DF2's also tested for a magnet, and the other methods have spin only where it found one. Wavenumbers are with the slab held still, so by the reduced mass the stretch of a bond to one of its atoms is too low, by up to about half where that atom is much the lighter. Reactants and products are each at their lowest found, and apart, from runs that aren't among those timed here. For a metal complex that any cycle doses, a whole silane, H2, O2, O3 and N2O, that is only among the forms in which it lands from the gas. Atoms count as bonded within 1.22 times the sum of their covalent radii plus 0.1 Å, and hollows of different stacking aren't told apart.", "search": "The learned potential PET-MAD began 18 scans and 40 guesses with the bonds half made, and refined the lowest, which it also tried at 24 other places. Another learned potential climbed from 32 copies of the lowest tops. DFT tried 1 of the lowest paths, and a lower one may exist. Moves between sites and conformers are taken to be faster than the step. One calculator jumped between all these structures, which is the likely cause of any warning on its trajectory's energy.", "known_errors": ["Against 15 barriers of small molecules on Ru, Rh, Ir and NiAl, derived from measurements (three are those of functionals that match molecular beams, one of them RPBE), the mean absolute error was 0.41 eV (46% of the mean size) in rev-vdW-DF2, 0.50 (55%) in r²SCAN+rVV10, 0.35 (39%) in optB88-vdW and 0.16 (18%) in RPBE. On average rev-vdW-DF2 put the 7 from the gas 0.56 eV (77%) too low, the 5 splittings on the surface 0.29 eV (31%) too low and the 3 recombinations 0.28 eV (22%) too high. In rev-vdW-DF2, 29 differences between them of over 0.2 eV (0.87 on average) were 58% off, and 86% had the right sign. So rev-vdW-DF2 missed our pass mark (0.2 eV and 25%, with differences under 50% off and 85% right in sign). RPBE met it. Trends between faces are barely tested. No measured case had a halogen, a precursor or a large ligand, or was on Mo or a silicide.", "In all 26 whole reactions that were checked against tabulated enthalpies (of metal halides, carbonyls and RuO₄), all four methods put the way from the gaseous precursor to the film too far uphill, by a mean 1.6 to 1.9 eV a molecule (47% to 57% of the mean size). Their spread doesn't show this error, and how it's shared among the steps is unknown.", "A random 162 steps were searched again on PET-MAD alone, about three times as hard and from another seed. In rev-vdW-DF2 its top was over 0.1 eV lower (about 14% of a typical barrier) in 24, and that much higher in 11. Only 10 of the lower ones were converged saddles that lead to the products, and those were at most 0.5 eV lower.", "As a test of the program alone, VASP made r²SCAN+rVV10 single points on the same structures for 1099 steps of smaller fragments without spin. Its barriers differed from our DFT code's by a mean 0.004 eV (0.6% of their mean size), and by at most 0.03."], "outcome": "The top is a saddle that was converged on DFT's forces, with a negative curvature along its mode. DFT relaxations from its two sides gave the structures before and after it. Those could stop at 0.05 eV/Å, so either may be a shelf and no true minimum.", "top_above_the_reactants_eV": {"rev-vdW-DF2": 0.06, "r²SCAN+rVV10": 0.1, "optB88-vdW": 0.06, "RPBE": 0.04, "range": "0.06 eV, of values near zero (0.04 eV without RPBE)"}, "reaction_energy_eV": {"rev-vdW-DF2": -1.03, "r²SCAN+rVV10": -1.02, "optB88-vdW": -1.01, "RPBE": -1.14, "range": "0.13 eV, 12% of their mean size (0.02 eV without RPBE)", "signs": "agree"}, "rates": {"about": "By transition-state theory, at kT/h over the highest in free energy of the top and the two sides, with no tunnelling, diffusion or count of equivalent paths. Where two fragments meet, a constant is per site, and is to be multiplied by both coverages. The adsorbate's atoms vibrate harmonically on a rigid slab, with imaginary modes and those under 50 cm⁻¹ raised to that, which understates the entropy of what is loosely bound.", "°C": [200, 300, 400], "forward": {"rev-vdW-DF2_zero_point_change_to_the_top_eV": -0.01, "rev-vdW-DF2_prefactor_over_the_top_at_300_°C_per_s": "4.0e+12", "log10_rate_constant_per_s": {"rev-vdW-DF2": [12.0, 12.1, 12.2], "r²SCAN+rVV10": [11.7, 11.8, 12.0], "optB88-vdW": [12.1, 12.2, 12.3], "RPBE": [12.3, 12.3, 12.4], "range": [0.6, 0.5, 0.4], "range_without_RPBE": [0.4, 0.4, 0.3]}}, "backward": {"rev-vdW-DF2_zero_point_change_to_the_top_eV": -0.02, "rev-vdW-DF2_prefactor_over_the_top_at_300_°C_per_s": "8.1e+11", "log10_rate_constant_per_s": {"rev-vdW-DF2": [0.4, 2.4, 3.8], "r²SCAN+rVV10": [0.2, 2.2, 3.7], "optB88-vdW": [0.7, 2.7, 4.1], "RPBE": [-0.5, 1.7, 3.2], "range": [1.2, 1.0, 0.9], "range_without_RPBE": [0.5, 0.5, 0.4]}}}, "in_rev-vdW-DF2": {"apart": {"Al(CH3)3Cl*": "Al to 2 Al and 1 Ir; C to 1 Al and 1 Ir; Cl to 1 Ir", "Al(CH3)2Cl*": "Al to 2 Al and 2 Ir; C to 1 Ir; Cl to 1 Al", "CH3*": "C to 1 Ir"}, "along_the_path": {"before": {"eV_against_the_top_on_the_structures_mesh": -0.05, "parting_Al1–C6_Å": 2.53, "bonded": "Al to 2 Al and 1 Ir; C to 1 Al and 1 Ir; Cl to 1 Ir"}, "top": {"eV_against_the_top_on_the_structures_mesh": 0.0, "parting_Al1–C6_Å": 2.77, "bonded": "Al to 2 Al and 1 Ir; C to 1 Ir; Cl to 1 Ir"}, "after": {"eV_against_the_top_on_the_structures_mesh": -0.31, "parting_Al1–C6_Å": 3.56, "bonded": "Al to 2 Al and 1 Ir; C to 1 Ir; Cl to 1 Ir"}}, "at_the_top": {"bonds_to_the_slab_Å": {"Al1–Ir(s)": [2.88], "Al1–Al(s)": [2.92, 2.97], "C6–Ir(s)": [2.21], "Cl14–Ir(s)": [2.46]}, "own_bonds_Å": {"Al1–C2": 1.98, "Al1–C10": 1.99, "Al1–Cl14": 2.42}, "bader_charge_e": -0.28, "bader_charges_e": {"Al1": 2.11, "C2": -0.7, "C6": -0.31, "C10": -0.71, "Cl14": -0.63}, "work_function_eV": {"clean": 5.22, "with_it": 5.04}, "d_band_centre_of_the_bonded_atoms_when_clean_eV": -1.69, "largest_move_of_a_slab_atom_Å": 0.25, "wavenumbers_cm-1": "22i 58 73 81 108 119 130 143 162 178 210 225 232 242 270 409 528 590 656 667 684 699 744 794 1171 1178 1263 1381 1386 1391 1405 1410 1431 2798 2908 2918 2927 2981 2994 2996 3002 3015", "structure_Å": "Al1 0.00 0.00 2.33; C2 1.25 1.19 3.29; H3 1.14 1.02 4.38; H4 2.30 1.05 3.03; H5 1.00 2.25 3.10; C6 2.14 -1.71 1.91; H7 2.82 -0.98 2.37; H8 1.30 -1.89 2.61; H9 2.71 -2.66 1.96; C10 -1.07 -1.50 3.09; H11 -1.01 -1.39 4.19; H12 -2.13 -1.42 2.82; H13 -0.73 -2.51 2.82; Cl14 -1.87 1.54 2.29; Al(s) -1.20 -1.07 -0.11; Al(s) 0.68 1.55 -0.12; Ir(s) 1.37 -0.95 -0.02; Ir(s) -1.97 1.47 -0.16"}}, "run_times": ["a search for a fragment's poses with the learned potential PET-MAD (78 atoms): 558 s on 16 vCPUs (AMD EPYC).", "a search for a step's saddles with the learned potential PET-MAD (78 atoms): 786 s on 16 vCPUs (AMD EPYC).", "rev-vdW-DF2 search for a saddle and its ends in our DFT code, with the learned potential PET-MAD choosing the steps, 2 runs (78 atoms): 382 to 503 s each on 16 vCPUs (AMD EPYC, Intel Xeon).", "rev-vdW-DF2 relaxation of a slab in our DFT code (64 atoms): 18 s on 16 vCPUs (AMD EPYC).", "rev-vdW-DF2 single point on a slab in our DFT code, with a search for lower electronic states, 3 runs (64 to 78 atoms): 13 to 215 s each on 16 vCPUs (AMD EPYC).", "r²SCAN+rVV10 single point on a slab in our DFT code, with a search for lower electronic states, 2 runs (64 to 78 atoms): 79 to 205 s each on 16 vCPUs (AMD EPYC, Intel Xeon).", "optB88-vdW single point on a slab in our DFT code, with a search for lower electronic states, 2 runs (64 to 78 atoms): 30 to 70 s each on 16 vCPUs (AMD EPYC, Intel Xeon).", "RPBE single point on a slab in our DFT code, with a search for lower electronic states, 2 runs (64 to 78 atoms): 19 to 76 s each on 16 vCPUs (AMD EPYC, Intel Xeon).", "searches for saddles and their ends with a learned potential, and not DFT (78 atoms): 8 s on one shared H100.", "rev-vdW-DF2 force constants of an adsorbate by finite differences in our DFT code, 3 runs (78 atoms): 409 to 485 s each on 16 vCPUs (AMD EPYC)."]}